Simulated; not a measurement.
{"formula": "K3AmSi2O7", "space_group": "Cmcm", "property": "band gap", "method": {"name": "HSE06, without phonons or spin–orbit coupling", "program": "our DFT code", "known_error": "We have no test on such magnets, and in our tests on four magnetic dioxides of actinides HSE06 missed the measured gap by 0.3 eV on average."}, "notes": ["The least direct gap is taken within one spin.", "With americium this gap may depend on the code: in our one test, of its diiodide, VASP's was 0.4 eV narrower than our DFT code's.", "HSE06's band edges were sought on its k-mesh, at points where the ground state's bands lie at or near their edges, and where its own levels pointed to a narrower gap. So a place that symmetry doesn't fix is usually taken from those bands, and is only rough.", "Spin–orbit coupling, which is left out, splits a partly filled f shell, and may change this gap markedly.", "Coordinates of k are in the reciprocal axes of the conventional cell.", "The remaining notes are on the crystal's structure and ground state.", "Nearly all the compounds of Am from which the hull is built are copies of like elements' compounds, so a missing competing phase is likelier than usual.", "A partly filled 5f shell has several states in r²SCAN, and a calculation can end in one that is up to 0.1 eV per atom above the lowest, with another gap and another ranking of the magnetic orders. An order of the 5f electrons can distort a crystal far more here than it really does: in our tests it strained a cubic one by 3.5%. In our tests against measurement, r²SCAN bound trivalent americium too weakly, by about 0.8 eV for each Am atom, and tetravalent by 0.4. So it can make americium divalent where it really isn't.", "The ground state's moments on americium are the spins alone, without the orbital moments that spin–orbit coupling brings. In trivalent americium, the usual kind, the orbital moment cancels the spin, so americium may really have no moment.", "r²SCAN puts the filled 5f levels of americium too high and the empty ones too low, so the real gap may be much wider than r²SCAN's, as it was by 1.5 to 2 eV in our tests of three dioxides.", "r²SCAN can choose the wrong magnetic order, or give one to a crystal that really has none."], "caution": "The crystal's structure or ground state is in some doubt; see the notes after the results.", "values": {"band_gap_eV": 3.35, "gap_type": "indirect, but nearly direct", "valence_top_at": "near k = (0.33, 1, 0)", "conduction_bottom_at": "near k = (0.49, 0, 0)", "least_direct_gap_eV": 3.37, "least_direct_gap_at": "near k = (0.57, 0, 0)", "band_gap_with_spin_orbit_eV": null}, "structure": {"cell": {"a": 5.831, "b": 10.147, "c": 14.231}, "sites": [["K", "4c", 0, 0.0254, 0.25], ["K", "8f", 0, 0.3245, 0.5927], ["Am", "4a", 0, 0, 0], ["Si", "8f", 0, 0.3418, 0.136], ["O", "4c", 0, 0.3074, 0.25], ["O", "8f", 0, 0.1999, 0.0831], ["O", "16h", 0.2286, 0.4251, 0.1096]], "relaxed_in": "r²SCAN", "starting_structure": "a guess, made by putting other elements into another crystal's structure, with its cell estimated from like compounds, by learned potentials and a fit to DFT's volumes"}, "ground_state": {"method": "r²SCAN", "program": "our DFT code", "energy_above_hull_meV_per_atom": 6, "band_gap_eV": 0.64, "band_gap_with_spin_orbit_eV": 0.48, "magnetic_order": "ferromagnetic", "kind_of_order_is_decided_in_this_method": false}, "notes_on_the_results": {"notes": ["At their nearest, the two edges' k-points lie 0.19 Å⁻¹ apart.", "Both edges belong to the majority spin.", "HSE06 with spin–orbit coupling isn't set up here for magnets. The change that the coupling makes in r²SCAN would leave a gap of 3.19 eV, but what it does to this partly filled shell there needn't hold in HSE06.", "The remaining notes are on the crystal's structure and ground state.", "The crystal's relaxation began in space group P6_3/mmc with 26 atoms in the primitive cell, and didn't keep that symmetry.", "The crystal lies 6 meV per atom above another structure of this formula, one built by analogy with a form of K₃SmSi₂O₇, in space group P6_3/mcm.", "The magnetic order is undecided, since the lowest states are too close to rank with confidence."]}, "run_times": {"this_property": ["Our DFT code, HSE06 single point with band energies, 2 runs (26 atoms, 24 k-points, bands at 5 k-points, spin-polarised): 9.6 to 18 min each on 16 vCPUs (Intel Xeon).", "Our DFT code, PBEsol+U single point, 2 runs (26 atoms, 9 k-points, spin-polarised): 19 s to 2.5 min each on 4 vCPUs (Intel Xeon).", "Our DFT code, PBEsol+U search for the lowest filling of the orbitals (26 atoms, 9 k-points, spin-polarised, light settings): 3.2 min on 4 vCPUs (Intel Xeon).", "Together these used 7.6 vCPU-hours."]}}